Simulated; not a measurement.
{"formula": "SrErCuS3", "space_group": "Cmcm", "property": "Seebeck coefficient against doping and temperature", "of": {"carriers": "electrons"}, "method": {"name": "Boltzmann equation at a constant relaxation time, on HSE06's bands without spin–orbit coupling, as our own script fitted them to its levels and r²SCAN's", "program": "Our DFT code and BoltzTraP2 26.3.1", "known_error": "In our only tests with gaps over 1 eV in r²SCAN, on three oxides and TiCoSb, whose gaps reach 2.2 eV, it fell short of all 14 measured coefficients, typically by a third. Those tests were with spin–orbit coupling."}, "notes": ["BoltzTraP2 interpolated the bands from 96 k-points that symmetry leaves distinct, and misses further points near the edges by about 4 meV.", "Each mass is that of one parabolic band with as many electrons and the same conductivity or Seebeck coefficient.", "The values without an axis are for grains of all orientations side by side.", "While one sign of carrier conducts, the coefficient depends on how the relaxation time changes with energy, and not on its length. The second set of values has scattering in proportion to the density of states, which in doped crystals missed measurements by more, nearly always falling short, and sometimes had the wrong sign.", "The highest power factor is sought among the dopings of 10¹⁷ to 10²¹ per cm³ that give the coefficient the carriers' own sign, and leave the Fermi level within 0.5 eV of the gap.", "Doping only moves the Fermi level in the static crystal's bands, which is crude at 10²¹ per cm³. Phonon drag and polarons are left out, and whether the crystal can be so doped or so heated isn't calculated.", "The remaining notes are on the crystal's structure and ground state.", "Er is calculated as trivalent, with its 4f electrons held in the core, so their moment and levels are left out. Its PAW file is pslibrary's, regenerated with an added f projector that was set by agreement with VASP.", "r²SCAN puts Cu's and Ag's filled d levels too high, so such a compound's gap is typically 0.6 to 1.1 eV too narrow, and can close."], "caution": "Some of these results are doubtful; see the notes after them.", "structure": {"cell": {"a": 3.91, "b": 12.998, "c": 10.105}, "sites": [["Sr", "4c", 0, 0.2517, 0.25], ["Er", "4a", 0, 0, 0], ["Cu", "4c", 0, 0.5277, 0.25], ["S", "4c", 0, 0.9249, 0.25], ["S", "8f", 0, 0.3646, 0.5675]], "relaxed_in": "r²SCAN", "starting_structure": "a measured one from the Crystallography Open Database"}, "values": {"net_doping_per_cm3": [1e+18, 1e+19, 1e+20, 1e+21], "seebeck_coefficient_microvolt_per_K": {"300 K": [-427, -234, -82, null], "600 K": [-518, -322, -143, null], "900 K": [-572, -375, -188, null]}, "seebeck_coefficient_with_scattering_by_density_of_states_microvolt_per_K": {"300 K": [-377, -190, -56, null], "600 K": [-469, -274, -105, null], "900 K": [-522, -325, -143, null]}, "seebeck_coefficient_by_axis_microvolt_per_K": {"a": {"300 K": [-426, -234, -82, null], "600 K": [-519, -323, -145, null], "900 K": [-576, -379, -193, null]}, "b": {"300 K": [-428, -236, -81, null], "600 K": [-518, -322, -142, null], "900 K": [-569, -372, -184, null]}, "c": {"300 K": [-425, -232, -83, null], "600 K": [-516, -320, -140, null], "900 K": [-566, -369, -180, null]}}, "conductivity_over_relaxation_time_1e18_per_ohm_m_s": {"300 K": [0.051, 0.51, 4.9, null], "600 K": [0.05, 0.5, 4.9, null], "900 K": [0.049, 0.49, 4.8, null]}, "conductivity_over_relaxation_time_by_axis_1e18_per_ohm_m_s": {"a": {"300 K": [0.084, 0.83, 8.1, null], "600 K": [0.082, 0.82, 8.1, null], "900 K": [0.081, 0.81, 8.1, null]}, "b": {"300 K": [0.039, 0.39, 3.8, null], "600 K": [0.038, 0.38, 3.7, null], "900 K": [0.037, 0.37, 3.6, null]}, "c": {"300 K": [0.031, 0.31, 2.9, null], "600 K": [0.03, 0.3, 2.9, null], "900 K": [0.029, 0.29, 2.8, null]}}, "fermi_level_above_the_conduction_band_bottom_eV": {"300 K": [-0.06, 0.0, 0.12, null], "600 K": [-0.18, -0.06, 0.11, null], "900 K": [-0.32, -0.14, 0.08, null]}, "conductivity_mass_in_electron_masses": {"300 K": [0.55, 0.55, 0.57, null], "600 K": [0.56, 0.56, 0.57, null], "900 K": [0.58, 0.58, 0.58, null]}, "seebeck_mass_in_electron_masses": {"300 K": [0.59, 0.59, 0.62, null], "600 K": [0.61, 0.61, 0.62, null], "900 K": [0.61, 0.62, 0.62, null]}, "highest_power_factor_over_relaxation_time_1e10_W_per_m_K2_s": {"300 K": 3.5, "600 K": 10, "900 K": 18}, "doping_at_that_power_factor_per_cm3": {"300 K": 4e+19, "600 K": 1e+20, "900 K": 2e+20}, "seebeck_coefficient_at_that_power_factor_microvolt_per_K": {"300 K": -125, "600 K": -131, "900 K": -134}, "gap_of_these_bands_eV": 2.25}, "ground_state": {"method": "r²SCAN", "program": "our DFT code", "energy_above_hull_meV_per_atom": 0, "magnetic_order_without_4f_moments": "none"}, "notes_on_the_results": {"notes": ["The bands are r²SCAN's, corrected by a fit to HSE06's own levels at 59 k-points. Near the edges the fit misses a point that is left out of it by about 8 meV, on average.", "The bands have a gap of 2.25 eV, against a gap of 1.55 eV in r²SCAN. The 4f electrons of Er are held in the core. That leaves out their moments, which would scatter the carriers, and their levels, which may lie in the gap and trap them.", "Within 0.3 eV of their bottom, the conduction bands have minima at the zone-boundary point k = (0, 1, 0) (one valley). Here k is in the reciprocal axes of the conventional cell. Valleys with a barrier of under 15 meV between them count as one.", "These bands leave out spin–orbit coupling, which our DFT code can't give with the PAW files that we made to hold 4f in the core. It would change the coefficient wherever it splits or moves a band's edge. In VASP's r²SCAN, the bands have a gap of 1.56 eV with it, and a gap of 1.57 eV without.", "A null Seebeck coefficient at one doping is where the Fermi level would lie over 0.5 eV beyond the gap, which wasn't calculated."]}, "run_times": {"this_property": ["Our DFT code, r²SCAN single point with band energies, 5 runs (12 atoms, 48 k-points): from 7 s (bands at 4 k-points) to 15 s (bands at 40 k-points) on 4 vCPUs (Intel Xeon), summing to 53 s.", "Our DFT code, r²SCAN single point with band energies (12 atoms, 48 k-points, bands at 69 k-points): 14 s on 16 vCPUs (Intel Xeon).", "Gaussian-process model of a hybrid's correction to the bands, 3 runs: 1 to 2 s each on 4 vCPUs (Intel Xeon), summing to 5 s.", "Our DFT code, HSE06 single point with band energies, 2 runs (12 atoms, 24 k-points, light settings): 3.3 min (bands at 20 k-points) and 4.5 min (bands at 28 k-points) on 16 vCPUs (Intel Xeon).", "BoltzTraP2, band interpolation and Boltzmann transport (12 atoms, 9 bands, 96 irreducible k-points): 6 s on 4 vCPUs (Intel Xeon).", "BoltzTraP2, band interpolation and search for valleys (12 atoms, 9 bands, 96 irreducible k-points): 4 s on 4 vCPUs (Intel Xeon).", "Together these used 2.2 vCPU-hours."]}}